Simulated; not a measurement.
{"film": "amorphous In–Ga–Zn oxide (In:Ga:Zn = 3:1:1)", "defect": "one added H", "method": "Plane-wave PAW DFT in VASP 6.6.1, with the potentials In_d, Ga_d_GW, Zn, O and H, at 450 eV, in a periodic amorphous cell of about 72 metal atoms, made self-consistent at the one k-point (¼, ¼, ¼). Each run begins with a rough one in PBEsol, which in a charged cell gives a BRMIX warning, as it starts from neutral atoms. Every run is a single point at a structure that r²SCAN relaxed in our DFT code, in a cell that a learned potential had quenched. A defect's structure is a minimum from a search about one site. It needn't be the lowest there, nor its charge the stable one. The cell has one defect for about 100 O, and a uniform background cancels any charge. Its O are matched to the perfect film's by the least movement, which also names any vacant site, and a distance from the defect is from the nearest of that site and its H. r²SCAN and LAK are meta-GGAs, and HSE06 is a screened hybrid. A shift is a core electron's binding energy, as XPS sees it, less its element's mean in the perfect cell. An initial-state shift has no hole, and is that of the depth of r²SCAN's 1s level, for the metals too. A shift with the hole comes from the cost in total energy of taking an electron from one atom's O 1s, In 3d, Ga 2p or Zn 2p shell and out of the cell, while the valence electrons relax, without spin, and the atoms and the other core electrons are held. That cost less the 1s level's depth is set against its mean over eight O, or two atoms of that metal, drawn at random from the perfect cell, and the difference is added to the initial-state shift. A defect's cell is aligned with the perfect one on the levels of the half of the atoms that lie furthest from the defect. The atoms described are any hydroxyl's O, the nearest metal to any H on metal and, where electrons are trapped, the nearby metal or pair of metals whose spheres gain most s electrons in r²SCAN. Beside an H, those must also match the metals that hold the electrons in our DFT code. If that leaves no O or no metal, the most changed one is added, which is that within 4 Å whose 1s level the defect moves most, up or down. In, Ga and Zn count as bonded to O within 2.65, 2.35 and 2.5 Å, and to H within 2.45, 2.2 and 2.25, and H to O within 1.3.", "film's_making": "The film is modelled by 8 cubic, periodic and stoichiometric cells of 168 atoms, with no surface and no hydrogen of their own. A learned potential cooled each from a melt, at 10 K/ps from 1,900 to 700 K, at no pressure. r²SCAN relaxed the cells to zero pressure, though a cube keeps a shear stress of about 1 GPa, and aged them: it put a vacancy (neutral, and +2) or a proton at each O, or a hydride beside each metal atom, relaxed, undid that and relaxed again, and kept any form that was over 0.04 eV lower with no O–O or metal–metal bond. A wider search can still find lower ones. A sputtered or ALD film isn't made so, and its structure may differ.", "known_errors": "An initial-state shift can have the wrong sign beside a defect: in our first 450 or so defects, r²SCAN's hole added 0.4 to 1.0 eV at a hydroxyl, and took 0.3 to 1.0 eV from a metal with trapped electrons, 0.2 ± 0.1 from a hydride's metal and 0.1 ± 0.2 from an O beside a vacancy. Beside a charged defect that was alone, with no free carriers, the shifts would be roughly 0.2 eV higher for each positive charge and lower for each negative one, which can be 100% of them, and that isn't added. The few drawn atoms leave the zero of the shifts with a hole unsure by about 0.04 eV, or 8% of a shift of 0.5 eV. In five defects' cells, a cutoff of 600 eV or four k-points moved r²SCAN's shifts by at most 0.01 eV, or 2% of their mean size. Between gases, such shifts were within about 5% of those of PySCF with all electrons, though each metal had only two or three gases. No larger cell was tried, and no second code has repeated a film.", "lab_check": "Against hydroxyls' measured O 1s shifts in eight crystalline hydroxides and oxyhydroxides, r²SCAN's were 14% (0.16 eV) off on average, mostly too small, which passes our bar of 25%. LAK's and HSE06's were 12% off. In amorphous InGaZnO₄, ZnGa₂O₄ and ZnAl₂O₄, seven separations of O 1s from a metal's line, less the same in that metal's own oxide, were 92% (0.23 eV) off in r²SCAN, which misses that bar, though the sources themselves scatter by 0.1 to 0.3 eV. The shifts of metal–metal bonds in GaSe and InSe had the right sign and were 33% too small, but are too few for a test. No shift at a vacancy or a hydride was checked.", "series": "XPS shifts: added H atoms in amorphous In–Ga–Zn oxide (In:Ga:Zn = 3:1:1)", "cell": {"name": "cell 4, site 160", "atoms_with_no_defect": "In42 Ga14 Zn14 O98", "side_Å": 13.01, "film's_density_g/cm³": 6.27}, "charge": "−1", "hydrogen_is": "H on metal", "atoms_within_4_Å_of_the_defect_or_described_below,_by_their_numbers_in_this_cell,_xyz_in_Å": "H 168: 0.00 0.00 0.00; In 34: -1.64 0.47 0.53; Ga 50: 0.77 0.74 -1.50; O 156: 2.13 -0.44 -0.95; O 163: 0.02 2.31 -0.79; O 82: -2.08 -1.45 -0.45; O 135: 1.00 1.54 1.92; O 99: -0.41 0.17 -2.85; O 160: -0.93 -0.75 2.68; In 16: 2.00 -2.39 -0.35; Ga 55: 0.81 2.94 0.77; O 166: -2.69 1.47 -1.07; O 133: 0.42 -3.24 0.89; O 141: 0.52 -2.80 -1.85; In 26: -2.59 -0.30 -2.24; O 87: 2.40 -1.54 1.99; O 158: -2.02 1.94 2.21; In 19: -1.12 -3.37 -0.64; In 24: 0.56 -2.34 2.78; O 120: 2.15 1.74 -2.43; In 4: 2.68 0.46 2.59; O 167: -3.51 -0.11 1.38; In 31: -0.36 1.37 3.50", "about_this_form": ["This form came from a search for H on metal, which usually isn't the lowest at this charge: in r²SCAN a hydroxyl beside a metal–metal bond is often lower."], "atoms": [{"line": "O 1s of atom 163", "is": "the most changed O within 4 Å", "neighbours_(and_how_many_O_each_metal_has)": "Ga at 1.85 Å (4 O), Ga at 1.88 Å (4 O), Zn at 1.93 Å (4 O)", "from_the_defect_Å": 2.44, "in_the_perfect_film": "Ga at 1.87 Å (4 O), Ga at 1.90 Å (4 O), Zn at 2.07 Å (4 O), In at 2.32 Å (5 O)", "moved_from_there_Å": 0.37, "initial-state_shift_in_r²SCAN_eV": -0.11, "of_which_the_change_from_the_perfect_film_eV": -0.93, "shift_with_the_hole_eV": {"r²SCAN": 0.08, "LAK": 0.05, "HSE06": 0.06}}, {"line": "In 3d of atom 34", "is": "the nearest metal to an H on metal", "neighbours": "O at 2.13, 2.16, 2.20, 2.26 and 2.57 Å; H at 1.79 Å; nearest metal Ga at 3.01 Å", "from_the_defect_Å": 1.79, "in_the_perfect_film": "O at 2.07, 2.14, 2.17, 2.18 and 2.32 Å; nearest metal Ga at 2.96 Å", "moved_from_there_Å": 0.2, "initial-state_shift_in_r²SCAN_eV": -0.04, "of_which_the_change_from_the_perfect_film_eV": -0.39, "shift_with_the_hole_eV": {"r²SCAN": -0.27, "LAK": -0.26, "HSE06": -0.32}}], "other_atoms_within_4_Å": {"columns": "the atom (and its neighbours), its distance from the defect in Å, its initial-state shift in r²SCAN, and the change in that from the perfect film, in eV", "rows": ["Ga 50 (4 O and 1 H, was 4 O) 1.84 -0.15 -0.21", "O 156 (In2Ga) 2.37 -0.30 -0.24", "O 82 (In4, was In3) 2.57 -0.97 -0.50", "O 135 (In2Ga) 2.65 -0.11 -0.31", "O 99 (In3Ga) 2.88 0.30 -0.04", "O 160 (In4Ga, was In3Ga) 2.93 -0.08 -0.07", "In 16 (6 O) 3.14 -0.13 -0.01", "Ga 55 (4 O) 3.14 -0.60 -0.41", "O 166 (In3) 3.25 -0.44 -0.05", "O 133 (In4) 3.38 -0.54 -0.05", "O 141 (In3) 3.40 -0.31 -0.03", "In 26 (6 O) 3.44 -0.29 -0.03", "O 87 (In3Zn) 3.48 -0.06 -0.05", "O 158 (In3Ga) 3.56 0.30 -0.48", "In 19 (6 O) 3.61 -0.69 -0.32", "In 24 (6 O) 3.67 -0.24 -0.08", "O 120 (In3Ga) 3.68 -0.03 -0.21", "In 4 (5 O) 3.76 -0.01 -0.10", "O 167 (In2Ga) 3.77 -0.79 -0.58", "In 31 (6 O) 3.78 -0.05 -0.24"]}, "initial-state_shifts_in_r²SCAN_of_the_cell's_98_O": {"mean_change_from_the_perfect_film_of_the_13_within_4_Å_eV": -0.27, "greatest_eV": {"here": 0.7, "at_the_same_sites_in_the_perfect_film": 0.81}, "number_over_+0.8_eV": {"here": 0, "at_the_same_sites_in_the_perfect_film": 1}}, "rough_addition_to_the_shifts_beside_the_defect_if_it_were_alone,_with_no_background_or_free_carriers,_as_a_point_charge_in_the_film's_calculated_static_permittivity_eV": -0.18, "mean_seconds_for_one_hole_on_16_vCPUs,_with_the_last_two_starting_from_r²SCAN's_orbitals": {"the start in PBEsol": 283, "r²SCAN": 514, "LAK": 752, "HSE06": 3248}, "run_times": ["r²SCAN ground state, with core levels and field gradients, in VASP, 2 runs (168 to 169 atoms): 711 to 842 s each on 16 vCPUs (AMD EPYC).", "single points with a core hole in r²SCAN, then LAK, then HSE06, in VASP, 2 runs (169 atoms): 3,508 to 6,089 s each on 16 vCPUs (Intel Xeon).", "LAK ground state, with core levels and field gradients, in VASP (169 atoms): 928 s on 16 vCPUs (Intel Xeon).", "HSE06 ground state, with core levels and field gradients, in VASP (169 atoms): 3,819 s on 16 vCPUs (AMD EPYC)."]}